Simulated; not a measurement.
{"formula": "Li4CaB10O16(OH)4", "space_group": "Pnc2", "property": "point defect", "of": {"defect": "interstitial B"}, "method": {"name": "r²SCAN supercell at one k-point, searched from several starting structures in PBEsol, corrected for its size, and set against HSE06's band edges", "program": "VASP 6.6.1, with our DFT code for the band edges and the permittivity, and pydefect 0.10.1 for the correction"}, "notes": ["Charges from +3 to −1 were calculated, in a supercell of 156 atoms whose images lie 12.1 Å apart. There, at one mean-value k-point, away from Γ, VASP relaxed ten defect structures with PBEsol, and then, with r²SCAN, the best at each charge that the defect held. A relaxation stops, often at its first step in the second functional, once it is predicted to gain under 4 meV more in the first or 8 meV in the second, and that gain is counted. One that runs out of steps may have up to 50 meV left. The size correction (after Kumagai and Oba) uses a static permittivity of 6.5 to 8.6 by axis.", "Each charge's spin was chosen at a k-point that splits degenerate levels, and in PBEsol unless another came close there, so a higher one may be the true one. Only its likeliest places were calculated, so a lower one may have been missed. Only the nearest neighbours are listed, so longer bonds may be left out.", "The remaining notes are on the crystal's structure and ground state.", "The gap in r²SCAN is typically 20 to 30% too narrow, by our tests."], "caution": "Some of these results are doubtful; see the notes after them.", "values": {"stable_charges": null, "transition_levels": null, "formation_energy_with_fermi_level_at_valence_band_top_eV": null, "formation_energy_with_fermi_level_in_mid_gap_eV": null}, "structure": {"cell": {"a": 8.284, "b": 8.793, "c": 9.335}, "sites": [["Li", "4c", 0.1767, 0.057, 0], ["Li", "4c", 0.3246, 0.5464, 0.1907], ["Ca", "2a", 0, 0, 0.372], ["H", "4c", 0.3194, 0.1211, 0.3649], ["H", "4c", 0.3147, 0.6475, 0.7686], ["B", "2a", 0, 0, 0.7206], ["B", "2b", 0.5, 0, 0.9676], ["B", "4c", 0.0714, 0.7484, 0.608], ["B", "4c", 0.1821, 0.225, 0.752], ["B", "4c", 0.3165, 0.7231, 0.4516], ["B", "4c", 0.4304, 0.2399, 0.0945], ["O", "4c", 0.0665, 0.1811, 0.1611], ["O", "4c", 0.0976, 0.5976, 0.1191], ["O", "4c", 0.1016, 0.0932, 0.8077], ["O", "4c", 0.1779, 0.6606, 0.5354], ["O", "4c", 0.2193, 0.1753, 0.3747], ["O", "4c", 0.2441, 0.6685, 0.8481], ["O", "4c", 0.3257, 0.1752, 0.6744], ["O", "4c", 0.3944, 0.0925, 0.0641], ["O", "4c", 0.399, 0.5996, 0.3815], ["O", "4c", 0.4277, 0.6935, 0.051]], "relaxed_in": "r²SCAN", "starting_structure": "a calculated one from the Materials Project"}, "ground_state": {"method": "r²SCAN", "program": "our DFT code", "energy_above_hull_meV_per_atom": 2, "magnetic_order": "none"}, "notes_on_the_results": {"notes": ["The band edges are HSE06's, by our DFT code, 6.9 eV apart. Aligned by the mean electrostatic potential, HSE06's valence-band top lies 0.86 eV below r²SCAN's, and its conduction-band bottom 0.39 eV above r²SCAN's, whose gap is 5.60 eV with the supercell's settings. Unless it is said below, a deep level stays put while those edges move, so its depth changes by that edge's shift.", "The defect's levels aren't settled, since at a charge of +3, +2 and +1 a run didn't finish or didn't settle.", "The study goes on without counting those runs of the defect, so none of the numbers below is settled. As the Fermi level rises through the gap, the defect's charge goes from +3 to +1, then −1. (+3/+1) lies 3.09 eV above the valence-band top and 3.76 eV below the conduction-band bottom. It takes more than one electron at once (negative U), and there the charge +2 lies 0.48 eV higher. (+1/−1) lies 3.55 eV above the valence-band top and 3.30 eV below the conduction-band bottom. It takes more than one electron at once, but there the charge 0 lies 0.08 eV higher, so near that a negative U isn't shown.", "At a charge of +3, it has 3 O at 1.32 to 1.40 Å, and one O atom has moved 0.8 Å towards it. At a charge of +1, it has 2 O at 1.46 Å. At a charge of −1, it has 1 H at 1.19 Å and 1 B at 1.72 Å, and 2 H atoms have moved 1.0 to 1.2 Å towards it.", "Formation energy, not settled: 7.21 eV with the Fermi level in mid-gap (−2.40 eV at the valence-band top and 4.03 eV at the conduction-band bottom), under the conditions of growth that favour the defect most, with a chemical potential, counted from the element at 0 K, of −3.77 eV for B, in equilibrium with H₂ gas at 1000 K and 1 bar, solid CaB₃O₅(OH) from the Materials Project, solid Ca₂B₈O₁₃(OH)₂ from the Materials Project and solid CaB₃O₄(OH)₃ from the Materials Project. Under the conditions that favour it least, it costs 1.12 eV more. Where the energy is below zero, the defect would form until it had moved the Fermi level. These energies put the crystal 2 meV per atom above its competing phases of other formulas, which is within the functional's error, so it is taken as level with them, which narrows the chemical potentials' range or fixes them.", "At a charge of −1 the defect can capture a hole from the valence-band top, which frees 3.47 eV. Its luminescence isn't settled, since its levels aren't, so these numbers are only for information. The atoms then move, by 1.8 amu^½ Å in mass-weighted distance, and give 1.90 eV to phonons, so the emission peaks at 1.56 eV. Of that relaxation, 0.47 eV is the correction for the cell's size, mostly for the ions' polarisation beyond it. The motion and its forces are only those within the cell. By the forces that set off that motion, the phonons' mean energy is 111 meV, and so the Huang–Rhys factor is 17. That makes the band 1.08 eV wide at half its height in the cold, and 1.10 eV at 300 K. The two states' parabolas cross 0.32 eV up, which is the classical barrier to capture without light. Any error in HSE06's gap passes into these energies. This capture is at the level (0/−1), 3.47 eV above the valence-band top and 3.39 eV below the conduction-band bottom. That isn't among the levels above, since the state at a charge of 0 misses being stable by 0.08 eV where it comes nearest. In that state, with one unpaired electron and 41% of the atoms' spin on one B, it has 1 H at 1.18 Å and 1 O at 1.41 Å, and one H atom has moved 1.3 Å towards it.", "At a charge of +3, +2 and +1 at least one starting structure didn't settle, or rearranged the whole cell, and is left out."], "on_the_method": {"known_error": "This sort of defect wasn't checked systematically, but donors' levels deeper than 0.1 eV were 0.4 eV from measured ones on average, and anion vacancies' 0.6 eV; formation energies were 0.5 eV off for Schottky and Frenkel pairs, nearly all in halides, and a like calculation of neutral oxygen vacancies was 0.8 eV off."}}, "run_times": {"this_property": ["Our DFT code, r²SCAN single point (78 atoms, 3×3×3 k-mesh): 28 s on 16 vCPUs (Intel Xeon).", "Our DFT code, HSE06 single point (78 atoms, 8 k-points): 5.0 min on 16 vCPUs (Intel Xeon).", "Our DFT code, r²SCAN single point with band energies (78 atoms, 36 k-points, bands at 4 k-points): 17 s on 16 vCPUs (AMD EPYC).", "Our DFT code, r²SCAN DFPT Γ-point phonons, permittivity and Born charges with their ground state (78 atoms, 3×3×3 k-mesh, further k-points of its own for the field's response): 13 min on 16 vCPUs (Intel Xeon).", "pydefect, finite-size charge corrections, 10 runs: 2 to 3 s each on 4 vCPUs (AMD EPYC), summing to 23 s.", "Its runs, timed or not, include those on the perfect crystal, and any on an element, but not those behind its hull of competing phases."]}}